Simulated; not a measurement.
{"material": "amorphous Al₇₆La₂₄ oxide", "family": "silicate glasses and oxynitrides", "design": {"base": "Al", "second": "La", "second_percent": 24, "third": null, "third_percent": 0, "fourth": null, "fourth_percent": 0, "nitrogen": 0}, "nominal_atomic_percent": {"Al": 30.4, "La": 9.6, "O": 60.0}, "method": "One cell of this glass, which learned potentials quenched from the melt and DFT then relaxed. One cell's values scatter about the glass's. Springs kept the hot anions from pairing. So fast a quench leaves more disorder than a real glass has, and the composition may really crystallise or unmix. VASP then calculated the cells in r²SCAN+rVV10 at one k-point, without spin. A cell counts as relaxed if no force is over 0.15 eV/Å. A learned potential proposes how the ions follow a strain or a field, and directions in which it slides are pinned. That can leave one cell's modulus a fifth too high. The moduli are Voigt's averages, an upper bound. Neighbours are counted within 1.32 times the cation's usual distance to its three nearest anions, and their means are over the cations. The mean bond length averages each kind of bond's median. The formation energy is from the elements' crystals and molecules, whose runs had their own cutoff and k-meshes, with no correction. The electrons' responses are plain r²SCAN's. The spectrum is of independent electrons on a finer mesh, with the empty bands raised by HSE06's shift. Tauc's line is fitted where α is 30,000 to 200,000 per cm, and no gap is given where it ends well below the cells' lowest transitions. The index is at 633 nm, from ε∞ in a finite field, with that spectrum's dispersion.", "check_against_measurements": {"summary": "Against measurements on dense films and bulk glasses of oxides and oxynitrides, this method's mean error, and its root-mean-square error in a change, were: density 1% low and 5% (45 cases); Young's modulus 18% low and 21% (29 cases); index 1% high and 3% (34 cases); dielectric constant κ 3% low and 37% (76 cases); Tauc gap 13% low and 23% (31 cases, and 1 with no value). Over amorphous materials of all sorts, they were 1% high and 2% for 50 bond lengths, and 1% high and 13% for 53 coordination numbers. No formation energy or thermal conductivity was compared.", "properties": {"density": {"bar": "met", "least_change_taken_as_resolved": "12%"}, "Young's modulus": {"bar": "missed, with an error in a change of 21% (23% among films), against a bar of 11% and 64% for predicting no change", "least_change_taken_as_resolved": "26%"}, "refractive index": {"bar": "missed, with an error in a change of 4.1% among films, against a bar of 3.5% and 19% for predicting no change", "least_change_taken_as_resolved": "7%"}, "dielectric constant κ": {"bar": "missed, with an error in a change of 37% (45% among films), against a bar of 15% and 90% for predicting no change", "least_change_taken_as_resolved": "57%"}, "Tauc gap": {"bar": "missed, with an error in a change of 23%, against a bar of 9% and 39% for predicting no change", "least_change_taken_as_resolved": "26%"}, "mean bond length": {"bar": "missed, with an error in a change of 2.7% among films, against a bar of 2% and 22% for predicting no change", "least_change_taken_as_resolved": "4%"}, "mean coordination number": {"bar": "missed, with an error in a change of 13% (15% among films), against a bar of 10% and 69% for predicting no change", "least_change_taken_as_resolved": "17%"}}}, "atoms_in_the_cell": {"Al": 31, "La": 9, "O": 60}, "density_g_per_cm3": 4.024, "youngs_modulus_gpa": 121.051, "mean_coordination": 4.95, "mean_bond_length_angstrom": 2.007, "formation_energy_ev_per_atom": -3.376, "static_dielectric_constant": 11.994, "refractive_index": 1.764, "tauc_gap_ev": 6.147, "bulk_modulus_gpa": 94.182, "shear_modulus_gpa": 47.073, "electronic_dielectric_constant": 3.059, "hse06_gap_between_levels_at_gamma_ev": 5.405, "failures": [], "structure_from_the_learned_potential": {"cubic_cell_side_angstrom": 10.785, "positions_angstrom": {"Al": [[1.946, 1.05, 5.9], [7.323, 7.849, 7.403], [2.638, 1.527, 2.789], [2.516, 10.678, 0.238], [9.077, 1.844, 7.328], [6.115, 5.709, 0.028], [7.59, 7.39, 4.301], [4.902, 1.118, 4.863], [1.878, 5.63, 4.386], [1.295, 4.042, 2.197], [7.179, 10.21, 5.706], [10.289, 10.711, 6.108], [3.698, 4.239, 5.496], [4.27, 9.589, 6.635], [0.515, 6.226, 6.67], [4.471, 7.698, 8.906], [4.301, 7.315, 4.185], [8.429, 5.035, 6.067], [5.082, 1.127, 10.771], [0.654, 3.469, 6.867], [7.941, 0.405, 0.993], [3.138, 1.891, 8.621], [2.952, 5.072, 8.343], [6.156, 0.868, 7.834], [3.378, 3.849, 0.141], [6.653, 3.106, 5.508], [8.905, 10.394, 9.182], [9.439, 9.492, 3.049], [0.116, 8.603, 0.537], [5.88, 5.416, 7.582], [7.155, 8.265, 10.368]], "La": [[9.637, 5.859, 9.273], [2.541, 6.778, 0.904], [5.475, 3.374, 2.406], [5.468, 9.607, 2.38], [9.396, 2.069, 3.953], [10.746, 2.439, 10.546], [1.676, 9.212, 4.099], [1.18, 9.222, 8.452], [9.03, 5.607, 1.908]], "O": [[2.132, 0.76, 9.509], [3.158, 6.567, 9.223], [10.278, 2.903, 8.226], [8.393, 5.852, 4.475], [0.111, 9.057, 2.201], [6.12, 10.6, 4.406], [2.241, 2.294, 7.143], [6.852, 4.953, 1.49], [4.376, 5.185, 0.695], [3.663, 9.092, 8.203], [9.112, 0.778, 10.574], [1.736, 0.926, 4.162], [3.459, 8.041, 2.76], [4.263, 0.919, 3.165], [3.697, 0.389, 5.996], [8.703, 0.237, 2.558], [10.768, 7.425, 7.767], [8.386, 8.134, 2.952], [6.032, 1.67, 6.308], [0.116, 6.858, 0.394], [6.49, 1.371, 0.997], [0.01, 1.779, 5.97], [10.229, 4.879, 6.25], [4.152, 4.91, 7.074], [7.211, 9.62, 0.642], [2.733, 3.274, 2.783], [10.044, 0.013, 7.879], [1.715, 4.272, 0.498], [8.051, 6.228, 7.426], [8.551, 0.507, 5.91], [1.747, 0.87, 1.437], [3.188, 3.563, 9.215], [5.982, 10.026, 7.073], [10.187, 9.829, 4.59], [7.668, 8.478, 5.771], [3.821, 8.495, 5.373], [1.827, 9.038, 0.077], [8.348, 3.142, 6.249], [10.507, 3.343, 2.393], [7.226, 2.828, 3.852], [4.865, 1.29, 8.958], [7.851, 6.711, 10.696], [9.501, 4.272, 0.033], [7.782, 1.028, 8.417], [5.464, 7.604, 10.404], [4.745, 3.012, 4.825], [1.285, 6.975, 5.297], [5.65, 7.23, 7.635], [1.26, 10.231, 6.322], [4.127, 2.403, 0.625], [6.519, 4.765, 6.078], [6.061, 4.963, 9.233], [5.941, 7.494, 3.763], [1.246, 5.691, 2.791], [3.687, 5.675, 4.382], [10.015, 9.219, 9.997], [1.316, 5.016, 7.785], [4.248, 10.441, 0.453], [1.888, 4.155, 5.384], [7.734, 8.903, 8.792]]}}, "structure_relaxed_by_dft": {"cubic_cell_side_angstrom": 10.792, "positions_angstrom": {"Al": [[1.946, 1.054, 5.903], [7.329, 7.845, 7.408], [2.637, 1.522, 2.794], [2.522, 10.691, 0.232], [9.079, 1.843, 7.333], [6.124, 5.716, 0.022], [7.592, 7.394, 4.301], [4.911, 1.119, 4.871], [1.871, 5.626, 4.378], [1.301, 4.028, 2.194], [7.187, 10.215, 5.715], [10.293, 10.708, 6.119], [3.695, 4.237, 5.487], [4.272, 9.601, 6.646], [0.512, 6.23, 6.662], [4.471, 7.7, 8.913], [4.3, 7.321, 4.192], [8.436, 5.037, 6.07], [5.097, 1.138, 10.779], [0.653, 3.473, 6.862], [7.953, 0.41, 0.999], [3.144, 1.896, 8.614], [2.942, 5.074, 8.341], [6.162, 0.878, 7.841], [3.393, 3.857, 0.128], [6.659, 3.113, 5.513], [8.907, 10.403, 9.189], [9.452, 9.493, 3.061], [0.121, 8.622, 0.544], [5.858, 5.409, 7.584], [7.159, 8.276, 10.373]], "La": [[9.666, 5.889, 9.282], [2.531, 6.776, 0.91], [5.486, 3.39, 2.404], [5.471, 9.625, 2.39], [9.407, 2.065, 3.964], [10.751, 2.441, 10.54], [1.675, 9.214, 4.12], [1.179, 9.236, 8.464], [9.049, 5.614, 1.916]], "O": [[2.141, 0.766, 9.509], [3.157, 6.564, 9.229], [10.288, 2.898, 8.229], [8.388, 5.85, 4.472], [0.12, 9.064, 2.212], [6.133, 10.615, 4.411], [2.24, 2.301, 7.14], [6.862, 4.964, 1.487], [4.378, 5.198, 0.697], [3.661, 9.092, 8.211], [9.124, 0.783, 10.584], [1.732, 0.923, 4.166], [3.447, 8.045, 2.765], [4.254, 0.9, 3.181], [3.699, 0.394, 6.006], [8.722, 0.231, 2.562], [0.001, 7.433, 7.77], [8.397, 8.135, 2.951], [6.042, 1.677, 6.313], [0.113, 6.873, 0.405], [6.502, 1.375, 1.003], [0.009, 1.775, 5.977], [10.236, 4.879, 6.242], [4.136, 4.916, 7.065], [7.217, 9.631, 0.643], [2.738, 3.27, 2.795], [10.051, 0.001, 7.886], [1.725, 4.263, 0.496], [8.079, 6.237, 7.426], [8.559, 0.503, 5.924], [1.752, 0.881, 1.429], [3.182, 3.564, 9.214], [5.98, 10.043, 7.075], [10.185, 9.808, 4.614], [7.664, 8.479, 5.774], [3.83, 8.508, 5.378], [1.83, 9.051, 0.081], [8.354, 3.146, 6.26], [10.514, 3.334, 2.397], [7.241, 2.836, 3.858], [4.87, 1.3, 8.966], [7.852, 6.714, 10.696], [9.527, 4.289, 0.032], [7.79, 1.02, 8.422], [5.471, 7.605, 10.406], [4.754, 3.015, 4.825], [1.28, 6.977, 5.286], [5.655, 7.226, 7.643], [1.262, 10.243, 6.333], [4.14, 2.413, 0.626], [6.524, 4.769, 6.092], [6.032, 4.958, 9.236], [5.942, 7.496, 3.76], [1.236, 5.68, 2.784], [3.681, 5.681, 4.383], [10.018, 9.231, 10.013], [1.303, 5.02, 7.79], [4.254, 10.461, 0.454], [1.883, 4.155, 5.386], [7.739, 8.908, 8.793]]}}, "run_times": ["melt and quench on the learned potential PET-MAD-S 1.6 (with VASP's single points, to correct its pressure), 5 runs (100 atoms): 2,953 to 6,976 s each on 4 vCPUs (AMD EPYC, Intel Xeon).", "r²SCAN+rVV10 relaxation in VASP, 6 runs (100 atoms): 258 to 905 s each on 16 vCPUs (AMD EPYC, Intel Xeon).", "r²SCAN response to a field in VASP, 4 runs (100 atoms): 835 to 1,955 s each on 16 vCPUs (AMD EPYC, Intel Xeon).", "r²SCAN+rVV10 force constants in VASP, 4 runs (100 atoms): 545 to 997 s each on 16 vCPUs (AMD EPYC, Intel Xeon).", "r²SCAN+rVV10 elastic constants in VASP, 6 runs (100 atoms): 880 to 1,520 s each on 16 vCPUs (AMD EPYC, Intel Xeon).", "HSE06 levels in VASP, 4 runs (100 atoms): 129 to 681 s each on 16 vCPUs (AMD EPYC, Intel Xeon).", "r²SCAN optical spectrum in VASP, 4 runs (100 atoms): 625 to 1,635 s each on 16 vCPUs (AMD EPYC, Intel Xeon).", "melt and quench on the learned potential PET-MAD-S 1.6 (100 atoms): 7,031 s on 4 vCPUs (AMD EPYC)."]}